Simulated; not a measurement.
{"material": "Ni(111) on MgSiN₂(100) (β-NaFeO₂ structure)", "family": "metal films on covalent crystals", "design": {"metal": "Ni(111)", "substrate": "MgSiN2(100)"}, "interface": "Ni(111) on MgSiN₂(100) (β-NaFeO₂ structure)", "metal_structure": "fcc", "model": "A clean film on a clean face, at 0 K. It is strained to a common cell with at least six of its atoms to a layer, and never to a smaller one or a multiple of that, even where the two lattices match, so it usually meets the face at many different sites. The work of adhesion is the work to part them, or twice the metal's surface energy if that is less. The contact angle follows from it by the Young–Dupré equation.", "method": "r²SCAN+rVV10 with PAW at 450 eV, in the DFT code. The learned potential PET-MAD searched for the face's reconstruction and the film's placing, and DFT relaxed the lowest that it found, with the ceramic's lower half held and the film's outer layers rigid. There is no dipole correction. Each material's crystal and surface energy, and an insulator's band edges, were calculated once beforehand, and aren't among this design's timed runs.", "check_against_measurements": {"summary": "This method failed its check. The work of adhesion was compared with published wetting, mostly read at second hand. Nearly all is of liquid drops, whose works were divided by 0.78, the median ratio of the liquids' measured tensions to the calculated surface energies. On 27 pairs, changes were 0.65 J/m² off, where 0.45 was allowed and predicting none gives 0.61, and the values were 0.7 J/m² too high on average, perhaps because the measured faces were oxidised. Changes of metal on one crystal were 0.44 off, against 0.70, and changes of crystal 0.92, against 0.36. The angle was not scored, and the height and the barrier are unchecked. Only six of the listed crystals were compared, and no film of Sb, Bi or a compound.", "properties": {}}, "warnings": ["The pair was screened for reactions by a potential with no spin, which can miss this metal's."], "work_of_adhesion_J_per_m2": 2.32, "work_to_part_J_per_m2": 2.32, "work_to_part_before_sides_relax_J_per_m2": 3.27, "work_to_part_by_PET_MAD_J_per_m2": 2.08, "given_back_as_sides_relax_J_per_m2": {"film": 0.19, "ceramic": 0.75}, "contact_angle_degrees": 93, "metal_surface_energy_J_per_m2": 2.47, "ceramic_surface_energy_mean_of_both_faces_J_per_m2": 2.28, "first_layer_above_highest_ceramic_atom_angstrom": 1.79, "first_layer_to_nearest_ceramic_atom": {"Ni–N": {"least_angstrom": 2.03, "mean_angstrom": 2.52, "film_atoms": 12, "film_atoms_near_the_least": 6, "near_means_within_angstrom": 0.35}, "Ni–Mg": {"least_angstrom": 2.46, "mean_angstrom": 2.93, "film_atoms": 12, "film_atoms_near_the_least": 7, "near_means_within_angstrom": 0.35}, "Ni–Si": {"least_angstrom": 2.19, "mean_angstrom": 2.95, "film_atoms": 12, "film_atoms_near_the_least": 3, "near_means_within_angstrom": 0.35}}, "in_the_top_angstrom_of_a_cell_of_the_bare_face": "3 N, 2 Mg and 2 Si", "area_angstrom2": 64.2, "film_principal_strains": [0.0156, 0.0119], "angle_as_laid_between_film_shortest_in_plane_bond_and_face_shortest_repeat_degrees": 0.0, "k_mesh": [5, 2, 1], "electron_barrier_with_HSE06_edges_eV": 3.26, "ceramic_HSE06_gap_on_its_mesh_eV": 5.58, "barrier_range_over_the_middle_atoms_eV": 0.57, "barrier_definition": "The bulk's HSE06 conduction edge, lined up on the electrostatic potential at the slab's middle atoms, less the slab's r²SCAN+rVV10 Fermi level. The range is the span of those atoms' line-ups. That span is between single sites of a thin, relaxed slab, and isn't the mean's error. In 173 test designs the innermost atoms alone moved the mean by at most about 0.25 eV.", "bulk_HSE06_and_r2SCAN_edges_seconds_on_16_CPUs": 57, "crystals": ["MgSiN₂ is indexed in Pna21, with a = 5.263 Å, b = 6.444 Å, c = 4.979 Å, as DFT relaxed it. It started from the Materials Project's entry mp-3677, which PET-MAD relaxed first."], "structure_relaxed_by_PET_MAD": {"cell_angstrom": [[0.0, 4.979, 0.0], [-12.888, 0.0, 0.0], [0.0, 0.0, 27.799]], "elements": ["N", "N", "Mg", "Mg", "Si", "Si", "N", "N", "N", "N", "Si", "Si", "Mg", "Mg", "N", "N", "N", "N", "Mg", "Mg", "Si", "Si", "N", "N", "N", "N", "Si", "Si", "Mg", "Mg", "N", "N", "N", "N", "Mg", "Mg", "Si", "Si", "N", "N", "N", "N", "Si", "Si", "Mg", "Mg", "N", "N", "N", "N", "Mg", "Mg", "Si", "Si", "N", "N", "N", "N", "Si", "Si", "Mg", "Mg", "N", "N", "Ni", "Ni", "Ni", "Ni", "Ni", "Ni", "Ni", "Ni", "Ni", "Ni", "Ni", "Ni", "Ni", "Ni", "Ni", "Ni", "Ni", "Ni", "Ni", "Ni", "Ni", "Ni", "Ni", "Ni", "Ni", "Ni", "Ni", "Ni", "Ni", "Ni", "Ni", "Ni", "Ni", "Ni", "Ni", "Ni", "Ni", "Ni", "Ni", "Ni", "Ni", "Ni", "Ni", "Ni", "Ni", "Ni", "Ni", "Ni"], "positions_angstrom": [[-5.499, 4.513, 5.5], [-11.943, 4.513, 5.5], [-5.625, 2.503, 5.537], [-12.069, 2.503, 5.537], [-2.481, 2.601, 6.056], [-8.925, 2.601, 6.056], [-2.608, 4.218, 5.852], [-9.052, 4.218, 5.852], [-3.867, 1.714, 6.28], [-10.311, 1.714, 6.28], [-4.124, 4.934, 6.349], [-10.567, 4.934, 6.349], [-0.771, 4.92, 6.391], [-7.215, 4.92, 6.391], [-0.985, 2.024, 6.592], [-7.428, 2.024, 6.592], [-4.21, 4.555, 8.116], [-10.654, 4.555, 8.116], [-4.063, 2.438, 8.281], [-10.506, 2.438, 8.281], [-0.795, 2.505, 8.318], [-7.239, 2.505, 8.318], [-0.62, 4.223, 8.411], [-7.064, 4.223, 8.411], [-5.841, 1.727, 8.925], [-12.285, 1.727, 8.925], [-5.635, 0.001, 9.025], [-12.079, 0.001, 9.025], [-2.43, 4.919, 9.099], [-8.874, 4.919, 9.099], [-2.22, 2.043, 9.228], [-8.664, 2.043, 9.228], [-5.45, 4.531, 10.713], [-11.898, 4.546, 10.717], [-5.663, 2.424, 10.883], [-12.108, 2.441, 10.884], [-2.422, 2.492, 10.94], [-8.865, 2.488, 10.938], [-2.607, 4.218, 11.029], [-9.057, 4.217, 11.043], [-3.841, 1.726, 11.576], [-10.29, 1.743, 11.573], [-4.037, -0.007, 11.642], [-10.486, 0.013, 11.645], [-0.802, 4.934, 11.701], [-7.235, 4.904, 11.704], [-1.016, 2.052, 11.914], [-7.463, 2.012, 11.899], [-4.23, 4.485, 13.313], [-10.697, 4.553, 13.326], [-4.043, 2.4, 13.572], [-10.457, 2.468, 13.565], [-0.841, 2.529, 13.613], [-7.283, 2.437, 13.609], [-0.633, 4.255, 13.638], [-7.067, 4.163, 13.617], [-5.847, 1.637, 14.194], [-12.278, 1.791, 14.226], [-5.64, -0.092, 14.27], [-12.095, 0.037, 14.275], [-2.452, -0.065, 14.293], [-8.875, -0.085, 14.279], [-2.231, 2.039, 14.594], [-8.687, 2.046, 14.594], [-3.43, 0.16, 16.529], [-3.276, 2.696, 16.211], [-5.539, 1.49, 16.15], [-7.621, 0.105, 16.514], [-5.477, 3.932, 16.332], [-7.73, 2.622, 16.287], [-9.745, 1.352, 16.278], [-11.906, 0.018, 16.438], [-9.83, 3.84, 16.453], [-11.975, 2.46, 16.112], [-1.292, 1.391, 16.283], [-1.163, 3.892, 16.428], [-1.919, 0.134, 18.354], [-1.938, 2.613, 18.332], [-4.118, 1.436, 18.319], [-6.171, 0.155, 18.34], [-4.074, 3.833, 18.338], [-6.257, 2.63, 18.272], [-8.375, 1.381, 18.355], [-10.492, 0.141, 18.344], [-8.371, 3.843, 18.366], [-10.568, 2.577, 18.307], [-12.699, 1.354, 18.287], [-12.65, 3.809, 18.345], [-0.491, 0.124, 20.297], [-0.491, 2.613, 20.297], [-2.639, 1.369, 20.297], [-4.787, 0.124, 20.297], [-2.639, 3.858, 20.297], [-4.787, 2.613, 20.297], [-6.935, 1.369, 20.297], [-9.083, 0.124, 20.297], [-6.935, 3.858, 20.297], [-9.083, 2.613, 20.297], [-11.231, 1.369, 20.297], [-11.231, 3.858, 20.297], [-3.355, 0.124, 22.299], [-3.355, 2.613, 22.299], [-5.503, 1.369, 22.299], [-7.651, 0.124, 22.299], [-5.503, 3.858, 22.299], [-7.651, 2.613, 22.299], [-9.799, 1.369, 22.299], [-11.947, 0.124, 22.299], [-9.799, 3.858, 22.299], [-11.947, 2.613, 22.299], [-1.207, 1.369, 22.299], [-1.207, 3.858, 22.299]]}, "structure_relaxed_by_DFT": {"cell_angstrom": [[0.0, 4.979, 0.0], [-12.888, 0.0, 0.0], [0.0, 0.0, 27.799]], "elements": ["N", "N", "Mg", "Mg", "Si", "Si", "N", "N", "N", "N", "Si", "Si", "Mg", "Mg", "N", "N", "N", "N", "Mg", "Mg", "Si", "Si", "N", "N", "N", "N", "Si", "Si", "Mg", "Mg", "N", "N", "N", "N", "Mg", "Mg", "Si", "Si", "N", "N", "N", "N", "Si", "Si", "Mg", "Mg", "N", "N", "N", "N", "Mg", "Mg", "Si", "Si", "N", "N", "N", "N", "Si", "Si", "Mg", "Mg", "N", "N", "Ni", "Ni", "Ni", "Ni", "Ni", "Ni", "Ni", "Ni", "Ni", "Ni", "Ni", "Ni", "Ni", "Ni", "Ni", "Ni", "Ni", "Ni", "Ni", "Ni", "Ni", "Ni", "Ni", "Ni", "Ni", "Ni", "Ni", "Ni", "Ni", "Ni", "Ni", "Ni", "Ni", "Ni", "Ni", "Ni", "Ni", "Ni", "Ni", "Ni", "Ni", "Ni", "Ni", "Ni", "Ni", "Ni", "Ni", "Ni"], "positions_angstrom": [[-5.499, 4.513, 5.5], [-11.943, 4.513, 5.5], [-5.625, 2.503, 5.537], [-12.069, 2.503, 5.537], [-2.481, 2.601, 6.056], [-8.925, 2.601, 6.056], [-2.608, 4.218, 5.852], [-9.052, 4.218, 5.852], [-3.867, 1.714, 6.28], [-10.311, 1.714, 6.28], [-4.124, 4.934, 6.349], [-10.567, 4.934, 6.349], [-0.771, 4.92, 6.391], [-7.215, 4.92, 6.391], [-0.985, 2.024, 6.592], [-7.428, 2.024, 6.592], [-4.21, 4.555, 8.116], [-10.654, 4.555, 8.116], [-4.063, 2.438, 8.281], [-10.506, 2.438, 8.281], [-0.795, 2.505, 8.318], [-7.239, 2.505, 8.318], [-0.62, 4.223, 8.411], [-7.064, 4.223, 8.411], [-5.841, 1.727, 8.925], [-12.285, 1.727, 8.925], [-5.635, 0.001, 9.025], [-12.079, 0.001, 9.025], [-2.43, 4.919, 9.099], [-8.874, 4.919, 9.099], [-2.22, 2.043, 9.228], [-8.664, 2.043, 9.228], [-5.454, 4.526, 10.71], [-11.903, 4.539, 10.716], [-5.665, 2.425, 10.879], [-12.109, 2.441, 10.875], [-2.424, 2.491, 10.934], [-8.866, 2.485, 10.933], [-2.611, 4.22, 11.03], [-9.061, 4.215, 11.039], [-3.844, 1.726, 11.571], [-10.293, 1.739, 11.566], [-4.044, -0.008, 11.64], [-10.491, 0.008, 11.642], [-0.803, 4.934, 11.708], [-7.238, 4.904, 11.702], [-1.013, 2.052, 11.893], [-7.463, 2.007, 11.883], [-4.244, 4.48, 13.305], [-10.708, 4.54, 13.317], [-4.054, 2.404, 13.569], [-10.473, 2.458, 13.554], [-0.849, 2.52, 13.594], [-7.296, 2.431, 13.598], [-0.644, 4.249, 13.644], [-7.075, 4.157, 13.604], [-5.86, 1.634, 14.191], [-12.289, 1.785, 14.213], [-5.65, -0.096, 14.274], [-12.099, 0.034, 14.28], [-2.471, -0.049, 14.274], [-8.889, -0.087, 14.261], [-2.235, 2.042, 14.556], [-8.699, 2.037, 14.564], [-3.407, 0.123, 16.537], [-3.27, 2.654, 16.239], [-5.518, 1.46, 16.187], [-7.602, 0.094, 16.493], [-5.465, 3.918, 16.359], [-7.712, 2.619, 16.315], [-9.731, 1.37, 16.291], [-11.892, 0.037, 16.459], [-9.813, 3.864, 16.472], [-11.955, 2.501, 16.151], [-1.27, 1.384, 16.303], [-1.15, 3.893, 16.399], [-1.902, 0.122, 18.36], [-1.914, 2.611, 18.35], [-4.093, 1.413, 18.342], [-6.178, 0.148, 18.364], [-4.063, 3.831, 18.373], [-6.219, 2.627, 18.302], [-8.353, 1.374, 18.373], [-10.48, 0.137, 18.37], [-8.35, 3.849, 18.381], [-10.54, 2.586, 18.334], [-12.666, 1.355, 18.321], [-12.65, 3.815, 18.358], [-0.479, 0.123, 20.335], [-0.479, 2.612, 20.335], [-2.627, 1.368, 20.335], [-4.775, 0.123, 20.335], [-2.627, 3.857, 20.335], [-4.775, 2.612, 20.335], [-6.923, 1.368, 20.335], [-9.071, 0.123, 20.335], [-6.923, 3.857, 20.335], [-9.071, 2.612, 20.335], [-11.219, 1.368, 20.335], [-11.219, 3.857, 20.335], [-3.343, 0.123, 22.336], [-3.343, 2.612, 22.336], [-5.491, 1.368, 22.336], [-7.639, 0.123, 22.336], [-5.491, 3.857, 22.336], [-7.639, 2.612, 22.336], [-9.787, 1.368, 22.336], [-11.935, 0.123, 22.336], [-9.787, 3.857, 22.336], [-11.935, 2.612, 22.336], [-1.195, 1.368, 22.336], [-1.195, 3.857, 22.336]]}, "run_times": ["search of a film's placings with PET-MAD (112 atoms): 89 s on 16 vCPUs (AMD EPYC).", "r²SCAN+rVV10 relaxation of a slab (112 atoms): 423 s on 60 vCPUs (Intel Xeon).", "r²SCAN+rVV10 relaxation of a slab, 4 runs (48 to 64 atoms): 57 to 439 s each on 16 vCPUs (AMD EPYC, Intel Xeon).", "r²SCAN+rVV10 levels of a slab (112 atoms): 115 s on 60 vCPUs (Intel Xeon)."]}